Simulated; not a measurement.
{"material": "amorphous Hf₀.₉Si₀.₁O₂ on Ga₂AsP", "family": "amorphous insulators on silicon, germanium and other cubic channels", "design": {"channel": "Ga2AsP", "host": "Hf", "guest": "Si", "share": 0.1, "nitrogen": 0}, "what": "one cell of amorphous Hf₀.₉Si₀.₁O₂", "formula": "Hf30O66Si3", "method": "Quenched from the melt with the learned potential PET-MAD, which also gave the vibrations, and relaxed with its cell in r²SCAN (our DFT code). The gap with vibrations is from one snapshot, so its difference from the gap at rest is noisy. A gap is at Γ. It passes over one filled level for every 20 anions, and up to as many empty ones that are spread over fewer than ten atoms. The optical permittivity is from r²SCAN in VASP.", "check_against_measurements": {"summary": "This method failed its check, against internal photoemission from one group on 12 channels and photoemission from seven groups on silicon. Between channels, a change in the insulator's conduction edge over the channel's valence edge was 0.68 eV off (root mean square), where 0.5 was allowed and predicting no change gives 0.70. A change of insulator was 0.69 eV off for electrons, against 0.64, and 0.87 for holes, against 0.92. Without silica, both were about twice as far off as predicting no change. Against internal photoemission, the conduction edges of insulators other than silica lay 0.5 eV too low on silicon, on average, and 0.5 eV too high on germanium. Barriers for holes were 0.7 eV too high on average, and Al₂O₃'s and HfO₂'s on silicon 0.9 to 2.3 eV too high. Nine of the alloy channels weren't compared, SiGe among them. The channel's gap, which the barrier for electrons subtracts, is unchecked, as are the density, the permittivity and the bonds.", "properties": {}}, "caveats": ["By our own rule, a cell is partly crystallised if its cations' strongest Bragg peak is over half a perfect crystal's. Glassy ones have 0.15 to 0.4 of it, and some lie between.", "The hybrid's gaps of these glasses can miss those of real films by about 2 eV either way. Silica's is 9.9 eV against a measured 8.9 (Afanas'ev and Stesmans, 2000)."], "quench_ps": 13.8, "partly_crystallised": false, "density_g_cm3": 8.449, "optical_permittivity_zz": 3.996, "gap_ev": {"r2scan": 4.691, "hse06": 5.808, "dielectric_dependent_pbe0": 6.571, "dielectric_dependent_pbe0_with_vibrations": 6.356}, "cations": {"Hf": {"anions_around": 6.5, "median_bond_angstrom": 2.111}, "Si": {"anions_around": 4.0, "median_bond_angstrom": 1.632}}, "largest_force_left_ev_angstrom": 0.061, "structure_from_learned_potential": {"lattice_angstrom": [[10.867, 0.0, 0.0], [0.0, 10.867, 0.0], [0.0, 0.0, 10.867]], "sites_fractional": [["O", 0.6539, 0.422, 0.6425], ["O", 0.8024, 0.8141, 0.2938], ["O", 0.7592, 0.7413, 0.0734], ["Hf", 0.0237, 0.7367, 0.7171], ["Hf", 0.8497, 0.8988, 0.1414], ["O", 0.1709, 0.0526, 0.2724], ["Hf", 0.7394, 0.0209, 0.6612], ["Hf", 0.8235, 0.1907, 0.2907], ["O", 0.453, 0.7129, 0.9001], ["O", 0.3301, 0.9355, 0.5186], ["Hf", 0.1277, 0.8153, 0.9863], ["O", 0.1378, 0.0702, 0.5017], ["O", 0.2368, 0.3962, 0.8966], ["Hf", 0.3438, 0.0274, 0.9827], ["O", 0.4429, 0.3287, 0.808], ["O", 0.1312, 0.0134, 0.0012], ["O", 0.7347, 0.9543, 0.0008], ["Si", 0.3402, 0.7579, 0.8216], ["O", 0.5065, 0.951, 0.0782], ["O", 0.9203, 0.0652, 0.1456], ["Hf", 0.3542, 0.4371, 0.3654], ["Hf", 0.3298, 0.1091, 0.4207], ["O", 0.275, 0.1146, 0.821], ["O", 0.424, 0.998, 0.2995], ["O", 0.156, 0.6886, 0.5828], ["O", 0.4132, 0.3922, 0.1854], ["O", 0.0449, 0.8912, 0.8262], ["O", 0.5558, 0.5399, 0.3073], ["Hf", 0.6734, 0.6793, 0.2492], ["O", 0.7348, 0.6371, 0.4292], ["Hf", 0.5989, 0.9739, 0.4035], ["O", 0.1517, 0.6328, 0.083], ["Hf", 0.6083, 0.4044, 0.1887], ["O", 0.7586, 0.9254, 0.5005], ["Hf", 0.6307, 0.3319, 0.8154], ["Hf", 0.284, 0.2912, 0.7115], ["Hf", 0.4032, 0.9902, 0.6917], ["O", 0.6031, 0.6861, 0.6404], ["O", 0.2839, 0.8941, 0.8533], ["Hf", 0.3076, 0.7513, 0.5084], ["O", 0.5596, 0.9788, 0.5951], ["O", 0.5248, 0.1472, 0.4289], ["Hf", 0.6293, 0.2706, 0.5197], ["Hf", 0.824, 0.589, 0.9787], ["Hf", 0.5891, 0.5566, 0.5136], ["Hf", 0.9852, 0.1822, 0.5564], ["O", 0.9565, 0.09, 0.3807], ["O", 0.0109, 0.8114, 0.1307], ["O", 0.7925, 0.1735, 0.5013], ["O", 0.7777, 0.4266, 0.8916], ["O", 0.2484, 0.4159, 0.5802], ["O", 0.5015, 0.9689, 0.852], ["O", 0.9735, 0.6816, 0.9061], ["O", 0.8467, 0.6808, 0.6575], ["O", 0.9897, 0.6305, 0.4004], ["O", 0.6985, 0.6643, 0.8609], ["Hf", 0.597, 0.8166, 0.9613], ["Hf", 0.1105, 0.5288, 0.9108], ["O", 0.9769, 0.8569, 0.5925], ["O", 0.3623, 0.1599, 0.606], ["Hf", 0.8655, 0.3009, 0.0076], ["O", 0.9142, 0.0883, 0.7083], ["O", 0.0077, 0.2034, 0.9479], ["O", 0.7284, 0.1956, 0.9145], ["O", 0.2816, 0.2732, 0.3657], ["O", 0.4915, 0.3881, 0.4794], ["O", 0.7223, 0.8678, 0.7637], ["O", 0.2743, 0.7627, 0.3171], ["O", 0.9692, 0.4608, 0.0072], ["O", 0.283, 0.8662, 0.0836], ["O", 0.7239, 0.2528, 0.1333], ["O", 0.7003, 0.3267, 0.346], ["O", 0.6431, 0.1848, 0.6915], ["O", 0.0545, 0.5324, 0.726], ["O", 0.7439, 0.5234, 0.1451], ["O", 0.6994, 0.0461, 0.2484], ["O", 0.5624, 0.3955, 0.0018], ["Hf", 0.3837, 0.3316, 0.0036], ["Hf", 0.0743, 0.081, 0.8251], ["O", 0.0453, 0.8588, 0.3646], ["O", 0.2623, 0.1972, 0.0697], ["O", 0.1933, 0.5347, 0.3589], ["O", 0.3788, 0.7845, 0.6813], ["Hf", 0.0918, 0.1518, 0.1286], ["O", 0.5514, 0.8035, 0.3476], ["Hf", 0.1119, 0.6874, 0.2662], ["Hf", 0.6389, 0.0994, 0.0534], ["Si", 0.0784, 0.0021, 0.3795], ["Hf", 0.8771, 0.7713, 0.465], ["O", 0.5364, 0.7244, 0.1228], ["O", 0.9597, 0.2821, 0.1854], ["O", 0.4113, 0.6065, 0.4843], ["O", 0.9905, 0.3546, 0.5059], ["Hf", 0.4149, 0.838, 0.2106], ["O", 0.2093, 0.6849, 0.8459], ["O", 0.4768, 0.1692, 0.002], ["Si", 0.7178, 0.7225, 0.7231], ["Hf", 0.0937, 0.5027, 0.5329], ["O", 0.107, 0.2224, 0.7]]}, "structure_after_r2scan": {"lattice_angstrom": [[10.852, -0.023, 0.064], [-0.023, 11.027, 0.046], [0.064, 0.046, 10.667]], "sites_fractional": [["O", 0.6519, 0.4174, 0.6425], ["O", 0.7946, 0.8177, 0.295], ["O", 0.7649, 0.7431, 0.0701], ["Hf", 0.0271, 0.7394, 0.7158], ["Hf", 0.8511, 0.8995, 0.1411], ["O", 0.1713, 0.0497, 0.2758], ["Hf", 0.7351, 0.0187, 0.6672], ["Hf", 0.8228, 0.1899, 0.294], ["O", 0.4567, 0.7228, 0.9001], ["O", 0.3326, 0.9378, 0.5144], ["Hf", 0.1294, 0.818, 0.986], ["O", 0.1352, 0.0667, 0.5088], ["O", 0.2373, 0.3987, 0.899], ["Hf", 0.347, 0.0297, 0.9827], ["O", 0.4421, 0.3254, 0.8067], ["O", 0.1325, 0.0138, 0.002], ["O", 0.7389, 0.958, 0.9984], ["Si", 0.3438, 0.7632, 0.8195], ["O", 0.5106, 0.9493, 0.0743], ["O", 0.9207, 0.0648, 0.1461], ["Hf", 0.3459, 0.4324, 0.3721], ["Hf", 0.3283, 0.1074, 0.4139], ["O", 0.2756, 0.1152, 0.8189], ["O", 0.4246, 0.9983, 0.2918], ["O", 0.1608, 0.6929, 0.5786], ["O", 0.413, 0.3905, 0.1881], ["O", 0.048, 0.8915, 0.8259], ["O", 0.5563, 0.5401, 0.3073], ["Hf", 0.6726, 0.6788, 0.2472], ["O", 0.7331, 0.6371, 0.4289], ["Hf", 0.5956, 0.9714, 0.4042], ["O", 0.152, 0.6355, 0.0837], ["Hf", 0.608, 0.4038, 0.1917], ["O", 0.757, 0.9256, 0.5049], ["Hf", 0.6321, 0.3305, 0.8176], ["Hf", 0.2838, 0.2917, 0.7084], ["Hf", 0.3984, 0.9953, 0.6904], ["O", 0.6012, 0.679, 0.6395], ["O", 0.2871, 0.8983, 0.8478], ["Hf", 0.3159, 0.7514, 0.5069], ["O", 0.5596, 0.9829, 0.5953], ["O", 0.5242, 0.1446, 0.4226], ["Hf", 0.6237, 0.2659, 0.5204], ["Hf", 0.8253, 0.5872, 0.9773], ["Hf", 0.5875, 0.5505, 0.5123], ["Hf", 0.9835, 0.1835, 0.558], ["O", 0.9566, 0.0892, 0.3834], ["O", 0.0114, 0.8129, 0.1314], ["O", 0.7905, 0.1732, 0.5017], ["O", 0.781, 0.425, 0.8896], ["O", 0.2457, 0.4142, 0.5724], ["O", 0.504, 0.9786, 0.8477], ["O", 0.9759, 0.6813, 0.9058], ["O", 0.8463, 0.6827, 0.6575], ["O", 0.9867, 0.632, 0.4047], ["O", 0.6967, 0.6558, 0.8618], ["Hf", 0.6034, 0.8213, 0.9561], ["Hf", 0.1145, 0.5324, 0.9137], ["O", 0.9747, 0.8572, 0.5933], ["O", 0.3616, 0.1633, 0.6009], ["Hf", 0.8689, 0.3015, 0.0076], ["O", 0.9126, 0.0857, 0.7106], ["O", 0.0105, 0.2034, 0.9482], ["O", 0.7335, 0.1963, 0.9153], ["O", 0.2748, 0.2699, 0.3627], ["O", 0.4883, 0.3835, 0.4792], ["O", 0.7119, 0.8593, 0.7677], ["O", 0.2737, 0.7623, 0.3157], ["O", 0.9711, 0.4615, 0.0074], ["O", 0.2853, 0.8673, 0.0805], ["O", 0.7245, 0.2536, 0.1358], ["O", 0.7011, 0.3286, 0.3498], ["O", 0.6418, 0.1827, 0.6946], ["O", 0.0573, 0.5362, 0.725], ["O", 0.742, 0.5248, 0.1444], ["O", 0.7, 0.046, 0.249], ["O", 0.5637, 0.3933, 0.001], ["Hf", 0.3842, 0.3297, 0.005], ["Hf", 0.0744, 0.0806, 0.8247], ["O", 0.04, 0.8598, 0.364], ["O", 0.2639, 0.1945, 0.0695], ["O", 0.1895, 0.5345, 0.3555], ["O", 0.3865, 0.7889, 0.6779], ["Hf", 0.0919, 0.1504, 0.1304], ["O", 0.5439, 0.8021, 0.3535], ["Hf", 0.1116, 0.6881, 0.2682], ["Hf", 0.6415, 0.0996, 0.0555], ["Si", 0.0762, 0.9997, 0.3853], ["Hf", 0.8722, 0.7724, 0.4663], ["O", 0.5396, 0.7269, 0.1223], ["O", 0.9612, 0.2797, 0.1879], ["O", 0.4089, 0.6006, 0.4879], ["O", 0.9897, 0.3549, 0.5076], ["Hf", 0.4162, 0.8376, 0.2085], ["O", 0.2136, 0.6895, 0.8453], ["O", 0.48, 0.1698, 0.0064], ["Si", 0.7144, 0.7161, 0.723], ["Hf", 0.0883, 0.5043, 0.5319], ["O", 0.1068, 0.2232, 0.7004]]}, "run_times": ["r²SCAN and HSE06 on the channel's crystal in our DFT code (8 atoms): 49 s on 16 vCPUs (AMD EPYC).", "melt, quench and vibrations of the glass with PET-MAD, 6 runs (99 atoms): 1,576 to 2,757 s each on 4 vCPUs (AMD EPYC).", "r²SCAN relaxation of the glass in our DFT code, 6 runs (99 atoms): 158 to 299 s each on 16 vCPUs (AMD EPYC, Intel Xeon).", "levels of the glass in our DFT code, once with HSE06 and twice with dielectric-dependent PBE0, 6 runs (99 atoms): 419 to 753 s each on 16 vCPUs (AMD EPYC, Intel Xeon).", "melt and quench of the insulator on the channel with PET-MAD, 10 runs (220 atoms): 624 to 1,496 s each on 16 vCPUs (AMD EPYC, Intel Xeon).", "r²SCAN relaxation of the stack in our DFT code, 10 runs (220 atoms): 265 to 751 s each on 16 vCPUs (AMD EPYC, Intel Xeon)."]}